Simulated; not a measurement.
{"formula": "CaV2O6", "space_group": "Pmn2_1", "property": "band gap", "method": {"name": "HSE06, without phonons or spin–orbit coupling, but for the values that name the coupling", "program": "dft", "known_error": "In our tests on 25 oxides of early transition metals to which it gave 2 to 4 eV, HSE06 missed the measured gap, mostly an edge of absorption, by 0.4 eV on average, and was usually too wide."}, "notes": ["Coordinates of k are in the reciprocal axes of the conventional cell."], "values": {"band_gap_eV": 3.96, "gap_type": "indirect", "valence_top_at": "Γ", "conduction_bottom_at": "zone-boundary point k = (0, 0.5, 0)", "least_direct_gap_eV": 4.01, "least_direct_gap_at": "zone-boundary point k = (0, 0.5, 0)", "band_gap_with_spin_orbit_eV": 3.95}, "structure": {"cell": {"a": 6.465, "b": 6.108, "c": 6.136}, "sites": [["Ca", "2a", 0, 0.1577, 0], ["V", "4b", 0.2493, 0.7, 0.0089], ["O", "2a", 0, 0.2473, 0.6306], ["O", "2a", 0, 0.7733, 0.1224], ["O", "4b", 0.2429, 0.1303, 0.2984], ["O", "4b", 0.242, 0.45, 0.9119]], "relaxed_in": "r²SCAN", "starting_structure": "a calculated one from the Alexandria database"}, "ground_state": {"method": "r²SCAN", "program": "dft", "energy_above_hull_meV_per_atom": 72, "band_gap_eV": 2.8, "magnetic_order": "none"}, "notes_on_the_results": {"notes": ["The gap with spin–orbit coupling is HSE06's, less the 0.01 eV that the coupling takes from the gap in r²SCAN on this structure.", "The remaining notes are on the crystal's structure and ground state.", "The crystal lies 72 meV per atom above another structure of this formula, one from the Materials Project in space group C2/m."]}, "run_times": {"this_property": ["HSE06 single point with band energies (18 atoms, 36 k-points, bands at 6 k-points): 19 s on 16 vCPUs (AMD EPYC).", "r²SCAN+SOC single point with band energies (18 atoms, 36 k-points, with a search for the band edges over many further k-points): 48 s on 16 vCPUs (AMD EPYC).", "Together these used 18 vCPU-minutes.", "Of these, the runs added for a study of the band edges with spin–orbit coupling (methods run: r²SCAN+SOC) used 13 vCPU-minutes.", "A calculation may also rest on runs that weren't added for it."]}}